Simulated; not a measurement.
{"formula": "Sr2Pd4AuSb3", "space_group": "P-4m2", "property": "Bader charges", "method": {"name": "r²SCAN, with Bader's analysis of the density", "program": "our DFT code", "known_error": "In our tests on over 100 crystals, our DFT code's and VASP's mean charges of an element differed by 0.01 e in the median, and by about 0.3 e at most, in perchlorates, where our DFT code's match a calculation with all the electrons."}, "notes": ["A Bader charge is not an oxidation state: in a salt it's usually smaller, and in an alloy it also counts how the atoms share the space.", "Our own script averages the atoms' charges, and gives any maximum of the density on a bond between two like atoms of a non-metal or metalloid to those atoms.", "Electrons between the atoms, as in an electride, count as an atom's unless the density has a maximum there.", "The values leave out spin–orbit coupling."], "values": {"mean_charges_e": {"Sr": 1.45, "Pd": -0.57, "Au": -0.5, "Sb": -0.04}, "mean_basin_volumes_Å3": {"Sr": 19.3, "Pd": 22.0, "Au": 24.1, "Sb": 25.8}}, "structure": {"cell": {"a": 4.643, "c": 10.588}, "sites": [["Sr", "2g", 0, 0.5, 0.2534], ["Pd", "1a", 0, 0, 0], ["Pd", "1b", 0.5, 0.5, 0], ["Pd", "2g", 0, 0.5, 0.6278], ["Au", "1c", 0.5, 0.5, 0.5], ["Sb", "1d", 0, 0, 0.5], ["Sb", "2g", 0, 0.5, 0.8731]], "relaxed_in": "r²SCAN", "starting_structure": "a calculated one from the Alexandria database"}, "ground_state": {"method": "r²SCAN", "program": "our DFT code", "energy_above_hull_meV_per_atom": 13, "magnetic_order": "none"}, "run_times": {"this_property": ["Our DFT code, r²SCAN single point with Bader charges (10 atoms, 384 k-points): 49 s on 4 vCPUs (AMD EPYC)."]}}